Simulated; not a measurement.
{"formula": "Zr4ZnSn", "space_group": "P4/mcc", "property": "electric field gradients and quadrupole couplings", "method": {"name": "r²SCAN", "program": "dft", "known_error": "In our tests on 74 crystals, 83 quadrupole couplings of various elements lay typically 10% from the measured ones, and within 25% four times in five, though small ones can be far off."}, "notes": ["The gradients are for atoms at rest. Vzz is the tensor's principal value of largest size. A coupling is the size of eQVzz/h, for the isotope's tabulated quadrupole moment Q (Stone, IAEA, INDC(NDS)-0833, 2021).", "Spin–orbit coupling is left out, which can move the gradients at and beside Sn. In our tests it moved some heavy elements' by next to nothing, and Bi's in Bi₂Se₃ by over half."], "caution": "Some of these results are doubtful; see the notes after them.", "values": {"sites": {"Zr": {"Vzz_1e21_V_per_m2": 7.37, "asymmetry": 0.39, "isotope": "91Zr", "quadrupole_coupling_size_MHz": 31.3, "highest_NQR_line_MHz": 9.14}, "Zn": {"Vzz_1e21_V_per_m2": 3.98, "asymmetry": 0.0, "Vzz_axis": "along c (towards a neighbouring Zn)", "isotope": "67Zn", "quadrupole_coupling_size_MHz": 11.7, "highest_NQR_line_MHz": 3.52}, "Sn": {"Vzz_1e21_V_per_m2": 18.8, "asymmetry": 0.0}}}, "structure": {"cell": {"a": 6.779, "c": 5.626}, "sites": [["Zr", "8m", 0.1428, 0.3397, 0], ["Zn", "2a", 0, 0, 0.25], ["Sn", "2c", 0.5, 0.5, 0.25]], "relaxed_in": "r²SCAN", "starting_structure": "a calculated one from the Alexandria database"}, "ground_state": {"method": "r²SCAN", "program": "dft", "energy_above_hull_meV_per_atom": 68, "magnetic_order": "none"}, "notes_on_the_results": {"notes": ["At Zr and Sn, a coarser mesh of k-points may change the gradient by up to a quarter, or by 0.04 × 10²¹ V/m² where it is small."]}, "run_times": {"this_property": ["r²SCAN single point with electric field gradients (12 atoms, 700 k-points): 22 s on 16 vCPUs (Intel Xeon).", "r²SCAN single point with electric field gradients (12 atoms, 360 k-points): 35 s on 4 vCPUs (Intel Xeon).", "Together these used 8.2 vCPU-minutes."]}}